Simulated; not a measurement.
{"formula": "Zr2Cu4GaAl", "space_group": "P-3m1", "property": "plasma frequency and Fermi velocity", "method": {"name": "r²SCAN", "program": "The DFT code and BoltzTraP2 26.3.1", "known_error": "In our tests on 28 metals, its plasma frequencies missed the measured ones by 13% in the median and were mostly too high, most of all in the magnets Fe and FeSn, at 1.7 and 2.6 times the measured."}, "notes": ["BoltzTraP2 interpolated the bands from 198 irreducible k-points. The sums over the Fermi surface are at 300 K, without spin–orbit coupling. The plasma frequency is Drude's, unscreened. All electrons are taken to have one mean free path λ, which isn't calculated. Correlations that make electrons heavier are left out."], "values": {"plasma_frequency_eV": 3.72, "rms_fermi_velocity_1e5_m_per_s": 4.61, "resistivity_times_mean_free_path_1e-16_ohm_m2": 17.3, "lowest_plasma_frequency_eV": 3.6, "highest_plasma_frequency_eV": 3.77, "resistivity_times_mean_free_path_along_best_axis_1e-16_ohm_m2": 15.5, "resistivity_times_mean_free_path_along_worst_axis_1e-16_ohm_m2": 18.4}, "structure": {"cell": {"a": 4.187, "c": 8.002}, "sites": [["Zr", "2d", "1/3", "2/3", 0.2483], ["Cu", "2d", "1/3", "2/3", 0.587], ["Cu", "2d", "1/3", "2/3", 0.9082], ["Ga", "1a", 0, 0, 0], ["Al", "1b", 0, 0, 0.5]], "relaxed_in": "r²SCAN", "starting_structure": "a calculated one from the Open Quantum Materials Database"}, "ground_state": {"method": "r²SCAN", "program": "dft", "energy_above_hull_meV_per_atom": 28, "magnetic_order": "none"}, "notes_on_the_results": {"notes": ["The plasma frequency is 3.77 eV in the ab plane and 3.60 along c, with a root mean square of 3.72. On their own k-mesh, these sums have 0.38 states per eV and atom at the Fermi level.", "The resistivity times λ is 18.4 × 10⁻¹⁶ Ω m² in the ab plane and 15.5 along c, with a harmonic mean of 17.3."]}, "run_times": {"this_property": ["r²SCAN single point with band energies (8 atoms, 450 k-points, bands at 84 k-points): 13 s on 4 vCPUs (AMD EPYC).", "r²SCAN single point with band energies, 2 runs (8 atoms, 450 k-points): 9 s (bands at 198 k-points) and 11 s (bands at 320 k-points) on 16 vCPUs (AMD EPYC).", "BoltzTraP2, band interpolation and Boltzmann transport, 2 runs (8 atoms, 6 bands): 4 s (198 irreducible k-points) and 6 s (84 irreducible k-points) on 4 vCPUs (AMD EPYC).", "Together these used 6.9 vCPU-minutes."]}}